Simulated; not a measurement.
{"formula": "CuZn", "space_group": "Pm-3m", "property": "relaxed structure and ground state", "method": {"name": "r²SCAN+rVV10", "program": "dft", "in_general": "The crystal is relaxed with density functional theory in a plane-wave PAW code, using r²SCAN+rVV10, with spin. That is r²SCAN, a meta-GGA functional, with the nonlocal rVV10 term for dispersion forces. DFT starts from a learned potential's guess (PET-MAD or PET-OMat) where that lies near the starting structure, and from the starting structure too where the guess goes far. A few collinear magnetic orders are tried wherever a moment survives, and the relaxation keeps the starting symmetry unless such an order lowers it. All this is at 0 K, for perfectly ordered crystals, without zero-point energy, spin–orbit coupling or a Hubbard U."}, "structure": {"cell": {"a": 2.906}, "sites": [["Cu", "1a", 0, 0, 0], ["Zn", "1b", 0.5, 0.5, 0.5]], "relaxed_in": "r²SCAN+rVV10", "starting_structure": "a measured one from the Crystallography Open Database", "before_relaxation": {"space_group": "Pm-3m", "cell": {"a": 2.945}, "sites": [["Cu", "1a", 0, 0, 0], ["Zn", "1b", 0.5, 0.5, 0.5]]}}, "values": {"volume_Å3_per_atom": 12.27, "density_g_per_cm3": 8.72, "formation_energy_eV_per_atom": -0.112, "cohesive_energy_eV_per_atom": 3.02, "band_gap_eV": 0.0, "magnetic_order": "none"}, "measured": ["Measured at an unlisted temperature: a = 2.945 Å (Wyckoff, Crystal Structures, volume 1, 1963; COD 9008814). The relaxed volume is 3.9% smaller."], "notes_on_the_results": {"notes": ["Relaxed CuZn: space group Pm-3m, 2 atoms in the primitive cell, 12.27 Å³ per atom, 8.72 g/cm³", "Neighbours: Cu has 8 Zn at 2.52 Å and 6 Cu at 2.91 Å. Zn has 8 Cu at 2.52 Å and 6 Zn at 2.91 Å.", "Formation energy: −0.112 eV per atom, from fcc Cu (space group Fm-3m) and hcp Zn (space group P6_3/mmc).", "Magnetism: no moments. No lower state came from starting with parallel spins.", "Band gap (r²SCAN+rVV10): none, so it is a metal. The density of states at the Fermi level, averaged over about 0.1 eV, is 0.23 per eV per atom."]}, "run_times": {"this_calculation": ["r²SCAN+rVV10 single point, 4 runs (2 atoms): from 2 s (2,000 k-points, spin-polarised, light settings) to 4 s (2,000 k-points, light settings) on 4 vCPUs, summing to 13 s.", "r²SCAN+rVV10 relaxation, 2 runs (2 atoms, 4 steps): 7 s (3,456 k-points) and 9 s (8,788 k-points) on 4 vCPUs.", "r²SCAN+rVV10 single point with band energies (2 atoms, 2,048 k-points, bands at 288 k-points): 3 s on 4 vCPUs (Intel Xeon 6975P-C).", "Together these used 2.1 vCPU-minutes."]}}